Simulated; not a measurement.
{"series": "Core levels after adsorption of the radicals CH3, NH2, OH and F on bare Rh(111)", "what_changes": "the element", "about": "These values are gathered from the members' own records, and the series may have further members that aren't given here. A pair of members is compared in the methods that have both. The methods disagree on it if two put it in opposite orders, each by more than any stated margin, and it's otherwise too close to tell if one is within that margin. Signs are counted likewise. A percentage is null where the mean size is within the margin. Agreement between methods doesn't show that they're right.", "quantities": [{"quantity": "shift from the substrate's own line, of a surface atom that the species has changed, in eV", "methods_and_checks": ["Plane-wave PAW DFT in VASP 6.6.1, as the difference of total energies with and without a core hole, corrected on a surface for the hole's periodic images. Each functional takes the same structure, which r²SCAN+rVV10 in our DFT code relaxed, mostly from a learned potential's proposal. Each element's binding energies are tied to one measured line, so the functionals' agreement on their size shows little, and it's their changes between members that test them. The runs have a frozen core, and on our test molecules r²SCAN's 2p shifts of Al, Si, P and S were on average 6 to 7% larger than all-electron PySCF's, by up to 0.6 eV, and some metals' were off by as large a share or more. A small shift whose initial- and final-state parts nearly cancel can be off by a larger one. A member with unlike atoms of an element gives the sort that its note names. Unless the quantity names an element, that atom can be of another element from one member to the next, as the one that binds comes first. Outside metals each face has its own zero, its vacuum level, so a change of binding energy between faces includes that of their potentials, and spectra wouldn't show it as it stands. Members can differ in their site and coverage, and their own records have the known errors."], "members": [{"member": "CH3", "note": "3d5/2 of surface Rh bonded to 9 Rh, and to C of the species", "r²SCAN": -0.26, "RPBE": -0.28, "PBEsol": -0.27}, {"member": "NH2", "note": "3d5/2 of surface Rh bonded to 9 Rh, and to N of the species", "r²SCAN": -0.06, "RPBE": -0.09, "PBEsol": -0.1}, {"member": "OH", "note": "3d5/2 of surface Rh bonded to 9 Rh, and to O of the species", "r²SCAN": -0.31, "RPBE": -0.32, "PBEsol": -0.31}, {"member": "F", "note": "3d5/2 of surface Rh bonded to 9 Rh, and to F of the species; its sort is unchecked against measurements", "r²SCAN": -0.38, "RPBE": -0.39, "PBEsol": -0.38}], "agreement": {"margin": 0.1, "all methods": {"on_each_member's_sign": {"agree": 3, "disagree": 0, "too_close_to_tell": 1}, "on_each_pair's_order": {"agree": 4, "disagree": 0, "too_close_to_tell": 2}}, "RPBE against r²SCAN": {"on_each_member's_sign": {"agree": 3, "disagree": 0, "too_close_to_tell": 1}, "on_each_pair's_order": {"agree": 4, "disagree": 0, "too_close_to_tell": 2}, "mean_difference": -0.0175, "mean_absolute_difference_as_percent_of_the_mean_size": 6.9, "mean_absolute_difference_in_changes_between_members_as_percent_of_their_mean_size": 6.9}, "PBEsol against r²SCAN": {"on_each_member's_sign": {"agree": 3, "disagree": 0, "too_close_to_tell": 1}, "on_each_pair's_order": {"agree": 4, "disagree": 0, "too_close_to_tell": 2}, "mean_difference": -0.0125, "mean_absolute_difference_as_percent_of_the_mean_size": 5.0, "mean_absolute_difference_in_changes_between_members_as_percent_of_their_mean_size": 12.9}}}]}